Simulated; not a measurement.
{"material": "amorphous SiO₂/largely crystalline HfO₂ with an oxide layer of 75% Zr and 25% Ce", "family": "dipole layers between amorphous silica and largely crystalline hafnia", "design": {"dopant": "Ce", "codopant": "Zr", "share": 75}, "added_cations_1e14_per_cm2": {"Ce": 1.81, "Zr": 5.44}, "method": "Learned potentials made this structure. NEP89 quenched the two films, and PET-MAD relaxed them, and then, with every mass set to 25 u, melted the middle of the stack at 5000 K, held it at 3200 K for 4.5 ps, cooled it to 1400 K in 9 ps and then to 100 K, and relaxed it. r²SCAN at 500 eV (PAW, Γ point, dipole correction) then relaxed it for up to 12 steps, towards 0.12 eV/Å. Atoms tagged 0 stayed where the potentials put them, and those tagged 2 moved as one body. The undoped stacks' and crystalline oxides' values were calculated beforehand in the DFT code, with the same PAW files. A threshold shift is the vacuum step of a blank, which is the same stack with a layer of HfO₂, less this stack's.", "check_against_measurements": "This method missed its check: for six elements, differences between mean shifts were 0.32 V off, where 0.25 was allowed and predicting no change gives 0.44. That supports a large change's direction, and not its size. The other quantities are unchecked. No measured shift was compared for Ce. No measured shift was compared for Zr.", "limits": "There is no silicon channel, gate metal or fixed charge, and the layer was put at the interface by hand. The potentials have no explicit long-range electrostatics. PET-MAD's energies favour large dipoles more than r²SCAN's do, so it probably exaggerates differences between layers. The slab's free faces can set its gap. The melt's height is fixed by an assumed volume for each oxide, which the added thickness mostly repeats.", "note": "This is one small glass. Its step scatters from glass to glass by 0.6 to 1.2 V, depending on the layer, so only the mean of many is a prediction. A state's shares are as the DFT code divides it among the atoms, and another division would give other shares.", "zero_of_the_shifts": "The blank only adds HfO₂ to HfO₂, which should shift nothing, yet its vacuum step lies 0.26 ± 0.05 V from that of the stack with no layer, for an unknown cause. So the zero of these shifts is unsure by about that much, and those from the blank were mostly more negative than the measured ones.", "threshold_shift_of_all_cells_V": {"mean": -0.289, "standard_error": 0.06, "cells": 124, "mean_from_the_stack_with_no_layer": -0.02}, "r2SCAN": {"vacuum_step_hafnia_less_silica_eV": -1.173, "slab_gap_eV": 1.069, "highest_filled_state_shares": {"O": 0.95, "Si": 0.0, "Hf": 0.04, "Zr": 0.01, "Ce": 0.0}, "lowest_empty_state_shares": {"O": 0.03, "Si": 0.0, "Hf": 0.0, "Zr": 0.0, "Ce": 0.97}, "threshold_shift_V": -0.328, "largest_force_left_eV_per_angstrom": 0.164, "dopants": {"Ce": {"effective_coordination_number": 4.59, "oxygen_bond_angstrom": 2.216, "share_of_its_oxygens_on_Si": 0.67, "share_of_its_oxygens_on_Hf": 0.22}, "Zr": {"effective_coordination_number": 4.74, "oxygen_bond_angstrom": 2.051, "share_of_its_oxygens_on_Si": 0.33, "share_of_its_oxygens_on_Hf": 0.7}}, "Si_O_Si_bridges": 40, "oxygens_on_one_Si": 16, "O_O_bonds": 0}, "structure_from_the_learned_potentials": {"cell_angstrom": [10.5, 10.5, 29.0], "elements": "O Si O O O O Si O O O Si O O O Si O O Si O Si O Si O O O Si O Si Si O Si Si O O O O Si O O O O O Si O O O O O Si Si Si Si O O O O O O O O Si O O Si Si Si O O Si O Si O O Hf O Hf Hf Hf Hf O Hf O Hf Hf O O Hf O Hf O Hf O Hf O O Hf O O O Hf O Hf O O O O O O O O O O Hf O O O O O O O O O O O Hf Hf Hf O Hf O O Hf O O O O Hf O Hf O Hf O O O O O O O O O O Zr O O Zr O O O Zr Zr O Ce Zr Zr O O O Ce", "tags": "010100001001101001000101011101000010001111011110110101011011111010010011112211221221121212112222111112212221122121222111122212211112121112222121111111111111111111111111", "positions_angstrom": [[2.121, 7.28, 5.02], [6.308, 8.723, 9.711], [10.264, 1.556, 7.755], [2.005, 1.49, 14.4], [2.691, 8.242, 7.509], [8.355, 8.876, 6.574], [4.831, 10.38, 5.904], [0.05, 10.174, 5.794], [6.927, 5.372, 12.531], [6.27, 8.581, 8.142], [0.687, 0.964, 6.531], [2.133, 9.429, 10.635], [1.578, 2.782, 9.638], [10.127, 7.461, 5.391], [0.997, 8.313, 10.836], [0.096, 8.623, 7.807], [5.405, 4.219, 6.17], [5.985, 5.808, 9.814], [1.073, 3.748, 7.36], [0.381, 2.865, 8.514], [3.674, 9.359, 5.325], [9.439, 2.439, 10.998], [3.021, 3.514, 5.497], [7.54, 9.644, 10.12], [0.8, 4.905, 5.036], [3.727, 5.529, 14.889], [9.155, 0.883, 11.04], [1.467, 0.741, 15.688], [0.868, 6.426, 5.604], [5.062, 1.006, 14.104], [1.425, 3.586, 5.784], [3.498, 0.993, 8.126], [4.831, 1.484, 5.429], [4.603, 10.494, 7.496], [4.829, 9.088, 10.203], [6.742, 6.724, 6.412], [9.913, 8.779, 6.344], [4.023, 2.496, 7.728], [3.54, 0.794, 9.717], [2.824, 2.419, 11.978], [7.541, 1.813, 16.996], [8.133, 3.19, 11.705], [6.857, 8.356, 6.656], [4.832, 5.564, 10.919], [1.056, 7.623, 12.286], [1.763, 4.799, 11.573], [6.629, 7.236, 10.25], [1.055, 6.288, 7.222], [5.303, 4.981, 12.351], [8.051, 4.847, 11.434], [1.317, 7.613, 8.112], [8.806, 9.806, 11.107], [0.813, 2.128, 5.381], [10.077, 8.999, 10.528], [2.126, 0.716, 7.274], [6.454, 0.42, 12.217], [3.917, 10.164, 12.297], [6.137, 9.443, 5.66], [7.301, 4.866, 9.996], [1.322, 7.229, 9.662], [3.614, 10.016, 10.719], [0.221, 2.796, 11.898], [5.214, 3.383, 12.177], [5.452, 5.758, 6.783], [5.312, 10.198, 13.14], [3.242, 7.932, 5.992], [4.287, 6.706, 6.176], [4.541, 5.282, 16.27], [4.372, 2.923, 6.185], [5.309, 5.519, 8.39], [1.672, 3.215, 11.222], [8.562, 9.18, 12.577], [2.223, 9.497, 18.193], [8.964, 6.211, 16.508], [2.505, 3.447, 21.959], [4.255, 4.861, 22.445], [4.377, 5.757, 18.464], [9.465, 3.793, 19.801], [4.255, 10.108, 22.458], [6.009, 5.973, 22.165], [5.941, 8.332, 19.812], [9.504, 3.443, 21.963], [0.755, 4.858, 22.445], [2.582, 8.445, 19.871], [0.634, 7.435, 19.704], [2.505, 0.721, 22.162], [9.244, 8.448, 19.638], [4.254, 8.734, 23.93], [6.646, 2.189, 13.121], [7.751, 3.486, 23.918], [4.173, 0.597, 17.978], [5.68, 7.288, 17.957], [9.506, 2.192, 23.547], [2.504, 8.695, 21.975], [4.251, 3.489, 23.916], [0.756, 10.107, 22.458], [2.911, 1.499, 19.342], [0.802, 4.718, 20.331], [5.666, 1.555, 19.286], [1.008, 5.924, 18.438], [8.271, 1.868, 14.149], [7.757, 4.859, 22.448], [0.754, 6.293, 23.976], [8.831, 7.684, 17.839], [4.256, 1.05, 23.975], [6.002, 3.449, 21.961], [6.002, 8.696, 21.975], [9.405, 10.342, 18.411], [7.736, 4.678, 20.386], [0.756, 1.049, 23.977], [0.758, 3.487, 23.916], [7.651, 7.417, 20.145], [2.505, 7.44, 23.554], [4.272, 4.328, 20.246], [7.76, 6.293, 23.979], [9.505, 0.716, 22.167], [6.007, 0.721, 22.165], [2.765, 6.836, 14.93], [2.773, 4.284, 14.42], [4.831, 1.993, 16.834], [9.742, 4.954, 18.161], [9.506, 5.971, 22.161], [9.503, 8.692, 21.974], [4.255, 6.294, 23.974], [6.195, 3.358, 19.93], [7.754, 10.106, 22.46], [6.005, 2.197, 23.546], [5.636, 3.34, 14.532], [2.388, 3.295, 19.865], [4.287, 7.08, 20.097], [2.554, 4.561, 18.311], [2.506, 2.197, 23.544], [4.224, 9.69, 20.182], [2.504, 5.973, 22.16], [0.032, 1.222, 16.306], [2.775, 7.087, 18.096], [7.504, 0.675, 18.772], [7.755, 1.048, 23.98], [9.507, 7.439, 23.554], [0.755, 8.734, 23.93], [6.007, 7.442, 23.556], [8.082, 2.325, 19.696], [7.75, 8.733, 23.932], [7.683, 9.638, 15.706], [4.118, 9.255, 16.372], [0.595, 6.728, 16.664], [9.526, 6.497, 14.476], [0.878, 9.962, 20.316], [5.908, 4.4, 18.273], [1.288, 9.644, 15.447], [7.656, 9.902, 20.322], [0.875, 0.582, 18.598], [9.603, 3.164, 9.532], [5.768, 8.848, 13.907], [3.572, 2.491, 13.798], [4.673, 5.795, 13.573], [7.904, 4.545, 16.223], [0.477, 2.402, 19.377], [2.296, 8.209, 16.356], [6.037, 8.595, 16.36], [9.376, 5.629, 11.787], [0.739, 5.776, 13.152], [6.214, 3.53, 16.415], [8.653, 0.827, 15.725], [2.341, 1.098, 16.993], [7.169, 7.038, 15.549], [6.072, 9.799, 18.103], [7.745, 7.54, 13.609]]}, "structure_after_r2SCAN": {"cell_angstrom": [10.5, 10.5, 29.0], "elements": "O Si O O O O Si O O O Si O O O Si O O Si O Si O Si O O O Si O Si Si O Si Si O O O O Si O O O O O Si O O O O O Si Si Si Si O O O O O O O O Si O O Si Si Si O O Si O Si O O Hf O Hf Hf Hf Hf O Hf O Hf Hf O O Hf O Hf O Hf O Hf O O Hf O O O Hf O Hf O O O O O O O O O O Hf O O O O O O O O O O O Hf Hf Hf O Hf O O Hf O O O O Hf O Hf O Hf O O O O O O O O O O Zr O O Zr O O O Zr Zr O Ce Zr Zr O O O Ce", "tags": "010100001001101001000101011101000010001111011110110101011011111010010011112211221221121212112222111112212221122121222111122212211112121112222121111111111111111111111111", "positions_angstrom": [[2.121, 7.28, 5.02], [6.308, 8.673, 9.725], [10.264, 1.556, 7.755], [2.092, 1.083, 14.534], [2.691, 8.242, 7.509], [8.355, 8.876, 6.574], [4.831, 10.38, 5.904], [0.05, 10.174, 5.794], [6.823, 5.272, 12.636], [6.27, 8.581, 8.142], [0.687, 0.964, 6.531], [2.194, 9.332, 10.795], [1.557, 2.803, 9.66], [10.127, 7.461, 5.391], [1.011, 8.252, 10.893], [0.096, 8.623, 7.807], [5.405, 4.219, 6.17], [5.892, 5.731, 9.866], [1.073, 3.748, 7.36], [0.381, 2.865, 8.514], [3.674, 9.359, 5.325], [9.407, 2.428, 10.984], [3.021, 3.514, 5.497], [7.59, 9.489, 10.204], [0.8, 4.905, 5.036], [3.558, 5.185, 14.979], [9.165, 0.866, 10.996], [1.488, 0.398, 15.833], [0.868, 6.426, 5.604], [5.29, 0.758, 14.144], [1.425, 3.586, 5.784], [3.498, 0.993, 8.126], [4.831, 1.484, 5.429], [4.603, 10.494, 7.496], [4.863, 9.164, 10.222], [6.742, 6.724, 6.412], [9.913, 8.779, 6.344], [4.023, 2.496, 7.728], [3.45, 0.785, 9.704], [2.725, 2.276, 12.013], [7.467, 1.379, 17.065], [8.129, 3.159, 11.775], [6.857, 8.356, 6.656], [4.763, 5.424, 10.988], [0.984, 7.502, 12.316], [1.797, 4.738, 11.676], [6.494, 7.171, 10.27], [1.055, 6.288, 7.222], [5.199, 4.862, 12.45], [7.954, 4.81, 11.522], [1.317, 7.613, 8.112], [8.846, 9.783, 11.177], [0.813, 2.128, 5.381], [10.124, 8.995, 10.581], [2.126, 0.716, 7.274], [6.566, 0.538, 12.097], [3.993, 10.395, 12.26], [6.137, 9.443, 5.66], [7.218, 4.805, 10.08], [1.329, 7.228, 9.664], [3.612, 10.045, 10.728], [0.17, 2.815, 11.907], [5.159, 3.253, 12.334], [5.452, 5.758, 6.783], [5.475, 10.163, 12.932], [3.242, 7.932, 5.992], [4.287, 6.706, 6.176], [4.256, 5.141, 16.438], [4.372, 2.923, 6.185], [5.309, 5.519, 8.39], [1.653, 3.17, 11.263], [8.682, 9.236, 12.696], [2.357, 9.3, 18.359], [8.821, 5.938, 16.619], [2.342, 3.207, 22.156], [4.093, 4.621, 22.642], [4.205, 5.451, 18.626], [9.301, 3.557, 19.983], [4.092, 9.868, 22.656], [5.847, 5.733, 22.362], [5.775, 8.056, 20.068], [9.341, 3.203, 22.16], [0.592, 4.618, 22.642], [2.437, 8.21, 20.05], [0.435, 7.231, 19.822], [2.342, 0.481, 22.36], [9.048, 8.194, 19.767], [4.091, 8.494, 24.128], [6.709, 2.155, 13.236], [7.588, 3.246, 24.115], [4.033, 0.357, 18.368], [5.639, 6.881, 18.294], [9.343, 1.952, 23.744], [2.342, 8.455, 22.172], [4.089, 3.249, 24.113], [0.593, 9.866, 22.656], [2.742, 1.285, 19.6], [0.636, 4.484, 20.521], [5.546, 1.264, 19.576], [0.84, 5.674, 18.618], [8.294, 1.682, 14.291], [7.594, 4.619, 22.646], [0.592, 6.053, 24.173], [8.457, 7.482, 17.897], [4.093, 0.81, 24.172], [5.839, 3.208, 22.158], [5.84, 8.456, 22.172], [9.274, 10.064, 18.589], [7.564, 4.418, 20.578], [0.593, 0.809, 24.174], [0.595, 3.247, 24.113], [7.518, 7.165, 20.361], [2.343, 7.2, 23.752], [4.112, 4.093, 20.423], [7.598, 6.052, 24.176], [9.342, 0.476, 22.365], [5.844, 0.481, 22.362], [2.367, 6.331, 14.904], [2.805, 3.817, 14.525], [4.783, 1.6, 17.079], [9.541, 4.77, 18.388], [9.344, 5.731, 22.358], [9.34, 8.452, 22.171], [4.092, 6.054, 24.172], [6.037, 3.114, 20.119], [7.591, 9.866, 22.658], [5.843, 1.957, 23.743], [5.592, 3.09, 14.724], [2.203, 3.082, 20.074], [4.09, 6.844, 20.294], [2.37, 4.292, 18.496], [2.343, 1.957, 23.742], [4.091, 9.468, 20.41], [2.341, 5.733, 22.357], [-0.046, 0.734, 16.312], [2.606, 6.819, 18.301], [7.361, 0.401, 18.927], [7.593, 0.807, 24.178], [9.344, 7.199, 23.752], [0.593, 8.494, 24.128], [5.844, 7.202, 23.753], [7.923, 2.121, 19.718], [7.588, 8.493, 24.129], [7.559, 9.228, 15.542], [4.228, 8.287, 16.222], [0.426, 6.457, 16.852], [9.47, 6.337, 14.594], [0.794, 9.731, 20.455], [5.686, 4.03, 18.394], [1.45, 9.284, 15.623], [7.516, 9.656, 20.498], [0.77, 0.333, 18.753], [9.582, 3.163, 9.526], [5.88, 8.647, 13.246], [3.587, 2.114, 13.786], [4.519, 5.584, 13.704], [7.808, 4.234, 16.43], [0.313, 2.154, 19.5], [2.303, 7.733, 16.426], [6.109, 8.072, 16.72], [9.258, 5.638, 11.852], [0.639, 5.662, 13.204], [6.161, 3.088, 16.602], [8.556, 0.443, 15.734], [2.224, 0.882, 17.192], [7.068, 6.688, 15.594], [5.895, 9.491, 18.311], [7.752, 7.584, 13.729]]}, "run_times": ["melt and quench of 2 cells with the learned potential PET-MAD, 64 runs (168 atoms): 2,177 to 7,781 s each on 4 vCPUs (AMD EPYC, Intel Xeon).", "r²SCAN relaxation, 128 runs (168 atoms): 385 to 3,536 s each on 16 vCPUs (AMD EPYC, Intel Xeon).", "HSE06 single point, 4 runs (168 atoms): 550 to 2,776 s each on 16 vCPUs (AMD EPYC, Intel Xeon)."]}